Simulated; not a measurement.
{"material": "amorphous Al₄₁Hf₂₀Te₃₉ oxide", "family": "optical oxide films and glasses", "design": {"base": "Al", "second": "Te", "second_percent": 39, "third": "Hf", "third_percent": 20, "fourth": null, "fourth_percent": 0}, "nominal_atomic_percent": {"Al": 14.67, "Hf": 7.16, "O": 64.22, "Te": 13.95}, "method": "One cell of this glass, which learned potentials quenched from the melt and DFT then relaxed. One cell's values scatter about the glass's. Springs kept the hot anions from pairing. So fast a quench leaves more disorder than a real glass has, and the composition may really crystallise or unmix. VASP then calculated the cells in r²SCAN+rVV10 at one k-point, without spin. A cell counts as relaxed if no force is over 0.15 eV/Å. A learned potential proposes how the ions follow a strain or a field, and directions in which it slides are pinned. That can leave one cell's modulus a fifth too high. The moduli are Voigt's averages, an upper bound. Neighbours are counted within 1.32 times the cation's usual distance to its three nearest anions, and their means are over the cations. The mean bond length averages each kind of bond's median. The formation energy is from the elements' crystals and molecules, whose runs had their own cutoff and k-meshes, with no correction. The electrons' responses are plain r²SCAN's. The spectrum is of independent electrons on a finer mesh, with the empty bands raised by HSE06's shift. Tauc's line is fitted where α is 30,000 to 200,000 per cm, and no gap is given where it ends well below the cells' lowest transitions. The index is at 633 nm, from ε∞ in a finite field, with that spectrum's dispersion.", "check_against_measurements": {"summary": "Against measurements on dense films and bulk glasses of oxides and oxynitrides, this method's mean error, and its root-mean-square error in a change, were: density 1% low and 5% (45 cases); Young's modulus 18% low and 21% (29 cases); index 1% high and 3% (34 cases); dielectric constant κ 3% low and 37% (76 cases); Tauc gap 13% low and 23% (31 cases, and 1 with no value). Over amorphous materials of all sorts, they were 1% high and 2% for 50 bond lengths, and 1% high and 13% for 53 coordination numbers. No formation energy or thermal conductivity was compared.", "properties": {"density": {"bar": "met", "least_change_taken_as_resolved": "12%"}, "Young's modulus": {"bar": "missed, with an error in a change of 21% (23% among films), against a bar of 11% and 64% for predicting no change", "least_change_taken_as_resolved": "26%"}, "refractive index": {"bar": "missed, with an error in a change of 4.1% among films, against a bar of 3.5% and 19% for predicting no change", "least_change_taken_as_resolved": "7%"}, "dielectric constant κ": {"bar": "missed, with an error in a change of 37% (45% among films), against a bar of 15% and 90% for predicting no change", "least_change_taken_as_resolved": "57%"}, "Tauc gap": {"bar": "missed, with an error in a change of 23%, against a bar of 9% and 39% for predicting no change", "least_change_taken_as_resolved": "26%"}, "mean bond length": {"bar": "missed, with an error in a change of 2.7% among films, against a bar of 2% and 22% for predicting no change", "least_change_taken_as_resolved": "4%"}, "mean coordination number": {"bar": "missed, with an error in a change of 13% (15% among films), against a bar of 10% and 69% for predicting no change", "least_change_taken_as_resolved": "17%"}}}, "atoms_in_the_cell": {"Al": 14, "Hf": 8, "O": 63, "Te": 13}, "density_g_per_cm3": 5.683, "youngs_modulus_gpa": 87.635, "mean_coordination": 4.771, "mean_bond_length_angstrom": 1.946, "formation_energy_ev_per_atom": -2.485, "bulk_modulus_gpa": 65.922, "shear_modulus_gpa": 34.274, "failures": [], "structure_from_the_learned_potential": {"cubic_cell_side_angstrom": 10.894, "positions_angstrom": {"Al": [[3.832, 3.833, 6.554], [4.822, 0.621, 5.45], [2.119, 8.012, 0.583], [2.814, 5.022, 3.322], [8.774, 9.92, 0.994], [9.883, 7.419, 10.854], [8.909, 3.347, 8.461], [2.508, 1.487, 6.923], [1.089, 4.396, 7.757], [9.961, 5.044, 6.093], [1.456, 2.49, 1.885], [9.928, 3.225, 3.594], [7.416, 7.617, 1.732], [7.982, 7.917, 5.856]], "Hf": [[6.192, 0.133, 10.732], [4.658, 6.57, 1.086], [1.037, 5.14, 0.399], [6.859, 8.116, 9.44], [6.968, 5.72, 7.187], [2.295, 6.976, 5.913], [3.694, 9.705, 8.333], [5.518, 5.42, 4.388]], "O": [[7.942, 5.905, 2.306], [8.767, 1.657, 7.864], [6.903, 6.592, 5.244], [10.281, 3.968, 7.604], [7.109, 9.231, 0.648], [1.797, 6.38, 3.949], [2.158, 9.547, 10.322], [0.536, 3.003, 0.443], [10.265, 9.856, 10.876], [7.767, 10.115, 9.2], [3.584, 4.393, 4.784], [2.559, 0.457, 8.365], [9.19, 6.667, 6.486], [1.614, 0.575, 5.706], [6.657, 6.779, 0.243], [9.566, 5.581, 10.852], [2.567, 6.261, 1.037], [4.554, 10.234, 6.642], [2.62, 9.038, 4.557], [5.557, 4.579, 6.318], [9.117, 9.216, 6.634], [8.23, 4.342, 6.11], [8.016, 0.759, 0.448], [4.125, 1.996, 6.287], [7.646, 4.551, 8.651], [9.002, 3.003, 10.21], [3.673, 8.313, 1.995], [2.097, 3.167, 7.056], [3.061, 7.861, 7.803], [0.826, 8.296, 6.225], [5.914, 7.463, 2.697], [10.762, 9.79, 4.331], [2.075, 4.049, 2.122], [5.291, 9.648, 9.492], [0.805, 5.704, 6.565], [10.843, 5.798, 2.018], [8.768, 7.723, 9.55], [7.046, 7.868, 7.424], [0.211, 2.053, 3.006], [6.389, 0.906, 4.719], [4.258, 3.63, 8.525], [9.137, 8.114, 1.458], [4.71, 4.783, 0.02], [8.956, 10.728, 2.557], [3.831, 7.698, 10.407], [8.067, 8.792, 4.283], [1.454, 4.826, 9.386], [4.433, 5.357, 2.664], [5.53, 6.457, 8.644], [4.208, 7.14, 4.796], [6.212, 1.278, 8.896], [0.182, 10.007, 8.214], [9.04, 3.369, 1.903], [10.37, 4.606, 4.464], [3.298, 5.551, 7.041], [5.014, 1.911, 0.128], [2.693, 1.282, 1.649], [3.838, 0.518, 3.941], [5.204, 10.832, 1.661], [8.785, 2.208, 4.461], [1.059, 8.428, 2.063], [0.696, 7.217, 10.595], [6.514, 3.698, 3.896]], "Te": [[7.212, 2.739, 5.371], [4.528, 8.672, 3.65], [7.422, 0.349, 7.745], [8.953, 10.482, 4.4], [0.753, 10.728, 9.832], [8.02, 4.856, 0.76], [4.453, 1.517, 2.321], [1.618, 10.626, 4.043], [5.543, 3.424, 9.846], [0.141, 7.207, 3.176], [9.693, 1.947, 0.693], [10.404, 8.152, 7.575], [3.617, 6.221, 8.923]]}}, "structure_relaxed_by_dft": {"cubic_cell_side_angstrom": 10.933, "positions_angstrom": {"Al": [[3.851, 3.858, 6.611], [4.796, 0.658, 5.404], [2.153, 8.028, 0.672], [2.845, 5.024, 3.333], [8.78, 9.98, 1.022], [9.959, 7.584, 10.904], [8.853, 3.457, 8.31], [2.521, 1.503, 6.944], [1.124, 4.425, 7.792], [10.001, 5.02, 6.142], [1.412, 2.517, 1.898], [9.888, 3.248, 3.544], [7.433, 7.643, 1.721], [8.052, 7.909, 5.901]], "Hf": [[6.208, 0.139, 10.752], [4.687, 6.564, 1.1], [1.037, 5.187, 0.388], [6.919, 8.173, 9.465], [6.982, 5.742, 7.251], [2.328, 6.957, 5.923], [3.755, 9.784, 8.282], [5.54, 5.441, 4.442]], "O": [[7.933, 5.921, 2.246], [8.743, 1.692, 7.853], [6.987, 6.553, 5.282], [10.373, 3.982, 7.647], [7.125, 9.283, 0.62], [1.808, 6.374, 3.965], [2.173, 9.568, 10.484], [0.5, 3.079, 0.463], [10.287, 9.777, 10.927], [7.805, 10.187, 9.226], [3.589, 4.458, 4.838], [2.613, 0.464, 8.38], [9.244, 6.645, 6.526], [1.65, 0.547, 5.731], [6.689, 6.821, 0.215], [9.635, 5.697, 10.896], [2.6, 6.261, 1.061], [4.597, 10.295, 6.594], [2.633, 9.073, 4.563], [5.568, 4.605, 6.368], [9.218, 9.18, 6.689], [8.279, 4.215, 6.421], [8.027, 0.768, 0.458], [4.127, 2.023, 6.272], [7.696, 4.732, 8.813], [9.029, 3.05, 10.12], [3.67, 8.316, 2.018], [2.118, 3.183, 7.089], [3.106, 7.916, 7.819], [0.845, 8.257, 6.23], [5.929, 7.528, 2.691], [10.802, 9.803, 4.37], [2.133, 4.032, 2.137], [5.323, 9.685, 9.482], [0.827, 5.682, 6.54], [10.903, 5.755, 2.062], [8.823, 7.796, 9.59], [7.087, 7.891, 7.448], [0.187, 2.096, 3.038], [6.361, 0.963, 4.669], [4.272, 3.616, 8.562], [9.136, 8.162, 1.485], [4.756, 4.79, 0.035], [8.967, 10.745, 2.604], [3.894, 7.7, 10.47], [8.091, 8.825, 4.352], [1.457, 4.871, 9.422], [4.466, 5.388, 2.709], [5.529, 6.511, 8.663], [4.253, 7.195, 4.812], [6.214, 1.268, 8.893], [0.317, 9.886, 8.305], [9.044, 3.368, 1.832], [10.239, 4.636, 4.471], [3.303, 5.578, 7.106], [4.987, 1.911, 0.093], [2.638, 1.289, 1.612], [3.818, 0.526, 3.895], [5.17, 10.881, 1.62], [8.773, 2.217, 4.45], [1.048, 8.384, 2.146], [0.727, 7.262, 10.692], [6.569, 3.749, 3.95]], "Te": [[7.202, 2.678, 5.357], [4.538, 8.711, 3.649], [7.441, 0.359, 7.762], [9.01, 10.488, 4.434], [0.756, 10.672, 9.928], [8.056, 4.951, 0.647], [4.396, 1.523, 2.258], [1.616, 10.644, 4.068], [5.544, 3.431, 9.883], [0.134, 7.15, 3.228], [9.7, 2.024, 0.571], [10.487, 8.097, 7.601], [3.644, 6.317, 8.964]]}}, "run_times": ["melt and quench on the learned potential PET-MAD-S 1.6 (with VASP's single points, to correct its pressure), 6 runs (98 to 103 atoms): 7,866 to 8,951 s each on 4 vCPUs (AMD EPYC).", "r²SCAN+rVV10 relaxation in VASP, 6 runs (98 to 103 atoms): 438 to 699 s each on 16 vCPUs (AMD EPYC).", "r²SCAN response to a field in VASP, 4 runs (98 to 103 atoms): 1,277 to 3,843 s each on 16 vCPUs (AMD EPYC).", "r²SCAN+rVV10 force constants in VASP, 4 runs (98 to 103 atoms): 523 to 753 s each on 16 vCPUs (AMD EPYC).", "r²SCAN+rVV10 elastic constants in VASP, 6 runs (98 to 103 atoms): 834 to 1,825 s each on 16 vCPUs (AMD EPYC).", "HSE06 levels in VASP, 4 runs (98 to 103 atoms): 174 to 244 s each on 16 vCPUs (AMD EPYC).", "r²SCAN optical spectrum in VASP, 4 runs (98 to 103 atoms): 506 to 830 s each on 16 vCPUs (AMD EPYC).", "r²SCAN response to a field in VASP (again, by damped steps, as the Born charges had missed their sum rule) (103 atoms): 2,700 s on 16 vCPUs (AMD EPYC).", "r²SCAN response to a field in VASP (again, by damped steps, as the Born charges had missed their sum rule), with no result: 2,657 s on 16 vCPUs (AMD EPYC)."]}